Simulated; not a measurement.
{"formula": "CuMg14ZnO16", "space_group": "P4/mmm", "property": "infrared spectrum", "method": {"name": "r²SCAN, from the harmonic vibrations at Γ and the Born charges, with those charges from Berry phases, and with the electronic permittivity in HSE06", "program": "dft", "known_error": "In our tests of r²SCAN on 200 measured infrared and Raman lines of 41 crystals, half of the frequencies were within 1.6% and nine in ten within 7%, soft ones worst, but no intensity was compared with a measurement; none of those tests was on a magnet."}, "notes": ["In our tests HSE06's electronic permittivity was 5% below the measured one in MnO, and 7 to 25% below PBEsol+U's in four oxides.", "Only a few kinds of bond are examined in naming a mode's motion, so it may also stretch others.", "The magnetic order has less symmetry than the atoms, and the modes are averaged over its domains, so any splitting that it causes is left out.", "The lines are at their harmonic, transverse frequencies. Stability away from Γ wasn't calculated. Intensities are areas, averaged over directions and for a mole of the formula as it's written. A relative one has the largest as 100, and is null where symmetry forbids the line. Brackets give the direction of the field that is absorbed. Only the main shares of the kinetic energy are given.", "The remaining notes are on the crystal's structure and ground state.", "r²SCAN can choose the wrong magnetic order, or give one to a crystal that really has none."], "caution": "The crystal's structure or ground state is in some doubt; see the notes after the results.", "structure": {"cell": {"a": 8.431, "c": 4.202}, "sites": [["Cu", "1a", 0, 0, 0], ["Mg", "2f", 0, 0.5, 0], ["Mg", "4j", 0.2495, 0.2495, 0], ["Mg", "4m", 0.2495, 0, 0.5], ["Mg", "4o", 0.2498, 0.5, 0.5], ["Zn", "1c", 0.5, 0.5, 0], ["O", "1b", 0, 0, 0.5], ["O", "1d", 0.5, 0.5, 0.5], ["O", "2e", 0, 0.5, 0.5], ["O", "4k", 0.2498, 0.2498, 0.5], ["O", "4l", 0.2523, 0, 0], ["O", "4n", 0.2469, 0.5, 0]], "relaxed_in": "r²SCAN", "starting_structure": "a calculated one from the Alexandria database"}, "values": {"infrared_active_lines": 30, "strongest_line_cm-1": 396, "its_intensity_km_per_mol": 9238, "total_intensity_km_per_mol": 19233, "highest_polar_longitudinal_frequency_cm-1": 704, "lines": [{"frequency_cm-1": 152, "symmetry": "A2u (∥ c)", "relative_intensity": 0, "raman_active": false, "kinetic_energy": "Zn 53%, Cu 31%"}, {"frequency_cm-1": 164, "symmetry": "Eu (⊥ c)", "relative_intensity": 0, "raman_active": false, "kinetic_energy": "Zn 59%, Cu 18%"}, {"frequency_cm-1": 193, "symmetry": "A2u (∥ c)", "relative_intensity": 0, "raman_active": false, "kinetic_energy": "Cu 48%, Zn 29%"}, {"frequency_cm-1": 193, "symmetry": "Eu (⊥ c)", "relative_intensity": 1, "raman_active": false, "kinetic_energy": "Cu 53%, Mg 21%, Zn 18%"}, {"frequency_cm-1": 204, "symmetry": "B2g", "relative_intensity": null, "raman_active": true, "kinetic_energy": "Mg 71%, O 29%"}, {"frequency_cm-1": 214, "symmetry": "Eg", "relative_intensity": null, "raman_active": true, "kinetic_energy": "Mg 71%, O 29%"}, {"frequency_cm-1": 215, "symmetry": "B2u", "relative_intensity": null, "raman_active": false, "kinetic_energy": "Mg 73%, O 27%"}, {"frequency_cm-1": 220, "symmetry": "A2g", "relative_intensity": null, "raman_active": false, "kinetic_energy": "Mg 72%, O 28%"}, {"frequency_cm-1": 260, "symmetry": "B1g", "relative_intensity": null, "raman_active": true, "kinetic_energy": "Mg 91%"}, {"frequency_cm-1": 264, "symmetry": "A2g", "relative_intensity": null, "raman_active": false, "kinetic_energy": "Mg 92%"}, {"frequency_cm-1": 268, "symmetry": "Eu (⊥ c)", "relative_intensity": 0, "raman_active": false, "kinetic_energy": "Mg 55%, O 24%"}, {"frequency_cm-1": 275, "symmetry": "Eu (⊥ c)", "relative_intensity": 0, "raman_active": false, "kinetic_energy": "Mg 84%, O 15%"}, {"frequency_cm-1": 285, "symmetry": "Eu (⊥ c)", "relative_intensity": 0, "raman_active": false, "kinetic_energy": "Mg 82%, O 18%"}, {"frequency_cm-1": 286, "symmetry": "B2u", "relative_intensity": null, "raman_active": false, "kinetic_energy": "Mg 82%, O 18%"}, {"frequency_cm-1": 303, "symmetry": "A2u (∥ c)", "relative_intensity": 0, "raman_active": false, "kinetic_energy": "Mg 83%"}, {"frequency_cm-1": 307, "symmetry": "A2u (∥ c)", "relative_intensity": 0, "raman_active": false, "kinetic_energy": "Mg 66%, O 22%"}, {"frequency_cm-1": 316, "symmetry": "Eg", "relative_intensity": null, "raman_active": true, "kinetic_energy": "Mg 87%"}, {"frequency_cm-1": 318, "symmetry": "B1g", "relative_intensity": null, "raman_active": true, "kinetic_energy": "Mg 71%, O 29%"}, {"frequency_cm-1": 321, "symmetry": "A1g", "relative_intensity": null, "raman_active": true, "kinetic_energy": "Mg 74%, O 26%"}, {"frequency_cm-1": 326, "symmetry": "B1u", "relative_intensity": null, "raman_active": false, "kinetic_energy": "Mg 90%"}, {"frequency_cm-1": 331, "symmetry": "Eu (⊥ c)", "relative_intensity": 0, "raman_active": false, "kinetic_energy": "Mg 77%, O 23%"}, {"frequency_cm-1": 331, "symmetry": "A1g", "relative_intensity": null, "raman_active": true, "kinetic_energy": "Mg 97%"}, {"frequency_cm-1": 344, "symmetry": "B1g", "relative_intensity": null, "raman_active": true, "kinetic_energy": "Mg 99%"}, {"frequency_cm-1": 352, "symmetry": "B1g", "relative_intensity": null, "raman_active": true, "kinetic_energy": "O 91%"}, {"frequency_cm-1": 360, "symmetry": "Eu (⊥ c)", "relative_intensity": 7, "raman_active": false, "kinetic_energy": "O 66%, Mg 30%"}, {"frequency_cm-1": 367, "symmetry": "A2g", "relative_intensity": null, "raman_active": false, "kinetic_energy": "O 85%", "motion": "stretches Mg–O"}, {"frequency_cm-1": 367, "symmetry": "Eu (⊥ c)", "relative_intensity": 0, "raman_active": false, "kinetic_energy": "Mg 95%"}, {"frequency_cm-1": 372, "symmetry": "B2g", "relative_intensity": null, "raman_active": true, "kinetic_energy": "Mg 99%"}, {"frequency_cm-1": 374, "symmetry": "B2u", "relative_intensity": null, "raman_active": false, "kinetic_energy": "Mg 98%"}, {"frequency_cm-1": 378, "symmetry": "Eg", "relative_intensity": null, "raman_active": true, "kinetic_energy": "Mg 98%"}, {"frequency_cm-1": 379, "symmetry": "A2g", "relative_intensity": null, "raman_active": false, "kinetic_energy": "Mg 92%"}, {"frequency_cm-1": 379, "symmetry": "Eu (⊥ c)", "relative_intensity": 24, "raman_active": false, "kinetic_energy": "O 52%, Mg 45%"}, {"frequency_cm-1": 387, "symmetry": "A2u (∥ c)", "relative_intensity": 56, "raman_active": false, "kinetic_energy": "O 63%, Mg 35%", "motion": "stretches Mg–O"}, {"frequency_cm-1": 396, "symmetry": "Eu (⊥ c)", "relative_intensity": 100, "raman_active": false, "kinetic_energy": "Mg 52%, O 47%", "motion": "stretches Mg–O"}, {"frequency_cm-1": 403, "symmetry": "A2u (∥ c)", "relative_intensity": 2, "raman_active": false, "kinetic_energy": "O 71%, Mg 27%"}, {"frequency_cm-1": 405, "symmetry": "A1g", "relative_intensity": null, "raman_active": true, "kinetic_energy": "Mg 75%, O 25%"}, {"frequency_cm-1": 408, "symmetry": "B2g", "relative_intensity": null, "raman_active": true, "kinetic_energy": "O 53%, Mg 47%", "motion": "stretches Mg–O"}, {"frequency_cm-1": 411, "symmetry": "B2g", "relative_intensity": null, "raman_active": true, "kinetic_energy": "Mg 50%, O 50%", "motion": "stretches Mg–O"}, {"frequency_cm-1": 417, "symmetry": "A2u (∥ c)", "relative_intensity": 7, "raman_active": false, "kinetic_energy": "Mg 92%"}, {"frequency_cm-1": 418, "symmetry": "A2g", "relative_intensity": null, "raman_active": false, "kinetic_energy": "O 72%, Mg 28%", "motion": "stretches Mg–O"}, {"frequency_cm-1": 419, "symmetry": "Eu (⊥ c)", "relative_intensity": 3, "raman_active": false, "kinetic_energy": "O 69%, Mg 30%", "motion": "stretches Mg–O"}, {"frequency_cm-1": 421, "symmetry": "Eu (⊥ c)", "relative_intensity": 0, "raman_active": false, "kinetic_energy": "Mg 86%"}, {"frequency_cm-1": 423, "symmetry": "B2u", "relative_intensity": null, "raman_active": false, "kinetic_energy": "O 72%, Mg 28%", "motion": "stretches Mg–O"}, {"frequency_cm-1": 423, "symmetry": "Eg", "relative_intensity": null, "raman_active": true, "kinetic_energy": "O 71%, Mg 29%", "motion": "stretches Mg–O"}, {"frequency_cm-1": 432, "symmetry": "Eu (⊥ c)", "relative_intensity": 0, "raman_active": false, "kinetic_energy": "O 95%", "motion": "stretches Mg–O"}, {"frequency_cm-1": 434, "symmetry": "A2u (∥ c)", "relative_intensity": 2, "raman_active": false, "kinetic_energy": "O 84%"}, {"frequency_cm-1": 441, "symmetry": "B1g", "relative_intensity": null, "raman_active": true, "kinetic_energy": "O 100%"}, {"frequency_cm-1": 444, "symmetry": "Eu (⊥ c)", "relative_intensity": 0, "raman_active": false, "kinetic_energy": "O 85%", "motion": "stretches Mg–O"}, {"frequency_cm-1": 444, "symmetry": "A1g", "relative_intensity": null, "raman_active": true, "kinetic_energy": "O 97%"}, {"frequency_cm-1": 447, "symmetry": "Eu (⊥ c)", "relative_intensity": 0, "raman_active": false, "kinetic_energy": "O 86%", "motion": "stretches Mg–O"}, {"frequency_cm-1": 448, "symmetry": "B2u", "relative_intensity": null, "raman_active": false, "kinetic_energy": "O 82%, Mg 18%", "motion": "stretches Mg–O"}, {"frequency_cm-1": 457, "symmetry": "Eg", "relative_intensity": null, "raman_active": true, "kinetic_energy": "O 87%", "motion": "stretches Mg–O"}, {"frequency_cm-1": 458, "symmetry": "A2u (∥ c)", "relative_intensity": 0, "raman_active": false, "kinetic_energy": "O 88%", "motion": "stretches Mg–O"}, {"frequency_cm-1": 464, "symmetry": "B1u", "relative_intensity": null, "raman_active": false, "kinetic_energy": "O 90%", "motion": "stretches Mg–O"}, {"frequency_cm-1": 486, "symmetry": "A2u (∥ c)", "relative_intensity": 0, "raman_active": false, "kinetic_energy": "O 96%"}, {"frequency_cm-1": 492, "symmetry": "B2g", "relative_intensity": null, "raman_active": true, "kinetic_energy": "O 99%", "motion": "stretches Mg–O"}, {"frequency_cm-1": 493, "symmetry": "Eu (⊥ c)", "relative_intensity": 0, "raman_active": false, "kinetic_energy": "O 96%", "motion": "stretches Mg–O"}, {"frequency_cm-1": 501, "symmetry": "A2g", "relative_intensity": null, "raman_active": false, "kinetic_energy": "O 99%", "motion": "stretches Mg–O"}, {"frequency_cm-1": 502, "symmetry": "Eg", "relative_intensity": null, "raman_active": true, "kinetic_energy": "O 98%", "motion": "stretches Mg–O"}, {"frequency_cm-1": 504, "symmetry": "B2u", "relative_intensity": null, "raman_active": false, "kinetic_energy": "O 98%", "motion": "stretches Mg–O"}, {"frequency_cm-1": 542, "symmetry": "Eu (⊥ c)", "relative_intensity": 0, "raman_active": false, "kinetic_energy": "O 98%"}, {"frequency_cm-1": 548, "symmetry": "A2u (∥ c)", "relative_intensity": 0, "raman_active": false, "kinetic_energy": "O 100%"}, {"frequency_cm-1": 575, "symmetry": "Eu (⊥ c)", "relative_intensity": 0, "raman_active": false, "kinetic_energy": "O 81%, Mg 18%"}, {"frequency_cm-1": 582, "symmetry": "B2g", "relative_intensity": null, "raman_active": true, "kinetic_energy": "O 69%, Mg 31%"}, {"frequency_cm-1": 592, "symmetry": "A1g", "relative_intensity": null, "raman_active": true, "kinetic_energy": "O 76%, Mg 24%"}, {"frequency_cm-1": 597, "symmetry": "Eu (⊥ c)", "relative_intensity": 0, "raman_active": false, "kinetic_energy": "O 73%, Mg 26%"}, {"frequency_cm-1": 622, "symmetry": "A1g", "relative_intensity": null, "raman_active": true, "kinetic_energy": "O 72%, Mg 28%"}, {"frequency_cm-1": 626, "symmetry": "B1g", "relative_intensity": null, "raman_active": true, "kinetic_energy": "O 71%, Mg 29%"}]}, "ground_state": {"method": "r²SCAN", "program": "dft", "energy_above_hull_meV_per_atom": 22, "magnetic_order": "antiferromagnetic"}, "notes_on_the_results": {"notes": ["By symmetry, the optical modes are 6A1g + 6B1g + 6B2g + 6Eg, seen in Raman spectra alone; 11A2u + 19Eu, seen in infrared spectra alone; and 6A2g + 2B1u + 6B2u, seen in neither.", "The Born charges, as means over directions and each element's atoms, are 1.93 for Cu, 2.01 for Mg, 2.24 for Zn and −2.02 for O. A line's dipole needn't follow from the mean Born charges, since their principal values run from −2.65 to −1.59 for O.", "The remaining notes are on the crystal's structure and ground state.", "A distortion to a lower symmetry strains the crystal by up to 0.9% and shifts atoms by up to 0.07 Å, which is averaged out in the structure that is given.", "Without a U, the gap in r²SCAN of a compound with moments on an open d shell can be several times too narrow."]}, "run_times": {"this_property": ["r²SCAN finite-difference Γ-point phonons with their ground state (64 atoms, 96 k-points, spin-polarised): 2.2 h on 16 vCPUs (Intel Xeon).", "r²SCAN single point with Berry-phase polarisation, 49 runs (64 atoms, 5×5×5 k-mesh, spin-polarised): 50 s to 7.7 min each on 16 vCPUs, summing to 3.0 h.", "HSE06 single point (64 atoms, 3×3×3 k-mesh, spin-polarised): 5.2 min on 16 vCPUs (Intel Xeon).", "HSE06 DFPT permittivity and Born charges with their ground state (64 atoms, 3×3×3 k-mesh, further k-points of its own for the field's response, spin-polarised): 39 min on 32 vCPUs (Intel Xeon).", "Together these used 105 vCPU-hours."]}}